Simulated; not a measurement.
{"formula": "YbCuBi", "space_group": "P6_3/mmc", "property": "relaxed structure and formation energy", "method": {"name": "r²SCAN", "program": "dft", "known_error": "On compounds other than oxides and halides in our tests, it missed measured formation enthalpies by 0.06 eV per atom and volumes by 1.6% on average."}, "notes": ["A learned potential took the relaxation's first steps, and DFT finished it. No distortion of lower symmetry was looked for, except any that an order of spins or orbitals brings, so the crystal may be unstable against one.", "The hull is built from a list of measured and predicted phases of these elements, in the same method. Most of those were relaxed by a learned potential and then loosely by DFT, which in a few left the potential's cell as it was.", "In our tests the cohesive energies of 22 transition metals missed by 0.4 eV per atom on average, and a compound carries its elements' errors in proportion.", "Without spin–orbit coupling, which lowers free atoms of Tl, Pb, Bi and Po, the cohesive energy is too high.", "The states at the Fermi level are averaged over about 0.1 eV.", "The formation energy is relative to fcc Yb, fcc Cu and rhombohedral Bi.", "A real form can lie above another if it is made at high pressure or temperature. DFT can also misrank two forms, as r²SCAN puts rutile above anatase, and hcp Co above bcc.", "r²SCAN binds trivalent Yb too weakly, by about 0.6 eV for each Yb atom beyond its usual error, and divalent YbCl₂ by 0.4, in our tests against measurement. It also puts Yb's filled 4f levels too high, which narrows the gap of a compound of divalent Yb or closes it."], "structure": {"cell": {"a": 4.562, "c": 7.921}, "sites": [["Yb", "2a", 0, 0, 0], ["Cu", "2c", "1/3", "2/3", 0.25], ["Bi", "2d", "1/3", "2/3", 0.75]], "relaxed_in": "r²SCAN", "before_relaxation": {"source": "a calculated one from the Materials Project", "space_group": "P6_3/mmc", "cell": {"a": 4.596, "c": 8.01}, "sites": [["Yb", "2a", 0, 0, 0], ["Cu", "2c", "1/3", "2/3", 0.25], ["Bi", "2d", "1/3", "2/3", 0.75]]}}, "values": {"formation_energy_eV_per_atom": -0.535, "energy_above_hull_meV_per_atom": 76, "cohesive_energy_eV_per_atom": 3.27, "band_gap_eV": 0.0, "states_at_fermi_level_per_eV_per_atom": 0.24, "unenhanced_sommerfeld_coefficient_mJ_per_K2_per_mol_of_atoms": 0.58, "density_g_per_cm3": 10.37, "volume_Å3_per_atom": 23.79, "magnetic_order": "none", "formation_energy_with_spin_orbit_eV_per_atom": -0.49, "band_gap_with_spin_orbit_eV": 0.0, "states_at_fermi_level_with_spin_orbit_per_eV_per_atom": null, "dimensions_of_bonding": 3, "is_polar": false, "nearest_neighbours_Å": {"Cu–Bi": 2.63, "Yb–Cu": 3.3}, "neighbours": {"Yb": "6 Cu at 3.30 Å and 6 Bi at 3.30 Å", "Cu": "3 Bi at 2.63 Å and 6 Yb at 3.30 Å", "Bi": "3 Cu at 2.63 Å and 6 Yb at 3.30 Å"}, "shortest_distances_of_other_pairs_Å": {"Yb–Yb": 3.96}, "lowest_mixture_of_other_formulas": [{"formula": "Yb4Bi3", "space_group": "I-43d", "share_of_atoms": 0.467, "formation_energy_eV_per_atom": -1.044, "structure_is_from": "the Materials Project"}, {"formula": "Cu", "share_of_atoms": 0.333}, {"formula": "YbBi2", "space_group": "Cmcm", "share_of_atoms": 0.2, "formation_energy_eV_per_atom": -0.617, "structure_is_from": "the Materials Project"}], "energy_above_that_mixture_meV_per_atom": 76}, "notes_on_the_results": {"notes": ["The values with spin–orbit coupling rest on a further run, with no atom moved. All the others leave it out. In our tests on four compounds of Pb, formation energies lay 0.12 eV per atom below measured enthalpies on average without the coupling, and 0.03 below with it. The states vary steeply with energy near the Fermi level, so their average can be far from the density at that level itself.", "Another structure of this formula, one from the Materials Project in space group P6_3mc, lies 18 meV per atom below the crystal. That structure has a formation energy of −0.553 eV per atom and 23.1 Å³ per atom, and is listed with 6 atoms in its primitive cell. On its own mesh of k-points, that structure's gap is zero in r²SCAN. The Materials Project or the COD lists a sample in that space group.", "The relaxed crystal is itself among the listed phases, one from the Materials Project, and the Materials Project or the COD lists a sample in its space group.", "No lower state came from starting with parallel spins.", "Its electrons could fill whole bands, but these overlap the next by at least 0.70 eV."]}, "run_times": {"relaxation_and_ground_state": ["r²SCAN single point, 5 runs (6 atoms): from 10 s (320 k-points, light settings) to 36 s (320 k-points, spin-polarised, light settings) on 4 vCPUs (AMD EPYC), summing to 1.7 min.", "r²SCAN relaxation, 2 runs (6 atoms, 320 k-points): 23 s (2 steps) and 57 s (7 steps) on 4 vCPUs (AMD EPYC).", "r²SCAN single point with band energies (6 atoms, 405 k-points, bands at 155 k-points): 24 s on 4 vCPUs (AMD EPYC).", "r²SCAN single point with density of states (6 atoms, 196 k-points, 1,568-point k-mesh for the density of states): 19 s on 4 vCPUs (AMD EPYC).", "r²SCAN+SOC single point with density of states (6 atoms, 196 k-points, 1,568-point k-mesh for the density of states): 58 s on 16 vCPUs (AMD EPYC).", "Together these used 31 vCPU-minutes."]}}